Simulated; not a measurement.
{"formula": "C24H28B2CaN16O2", "space_group": "P-1", "property": "band gap under pressure", "method": {"name": "r²SCAN+rVV10, from cells of slightly less and more volume with the shape and atoms relaxed, at 0 K", "program": "dft", "known_error": "In our tests of r²SCAN on nine mostly stiff crystals without moments, the gap's dE/d ln V was on average 1.0 eV from the measured one and its dE/dP 7 meV per GPa, though a soft crystal's error per GPa can be many times that."}, "notes": ["Its molecules, chains or layers are only weakly bound to one another, so the modulus, and any slope per GPa, is rough.", "The remaining notes are on the crystal's structure and ground state.", "The gap in r²SCAN+rVV10 is typically 20 to 30% too narrow, by our tests."], "structure": {"cell": {"a": 9.203, "b": 9.581, "c": 10.217, "alpha": 94.24, "beta": 107.75, "gamma": 117.26}, "sites": [["Ca", "1a", 0, 0, 0], ["B", "2i", 0.2664, 0.6263, 0.3531], ["C", "2i", 0.0096, 0.1835, 0.3107], ["C", "2i", 0.0502, 0.439, 0.8071], ["C", "2i", 0.0602, 0.3374, 0.3753], ["C", "2i", 0.117, 0.3548, 0.8815], ["C", "2i", 0.1652, 0.7991, 0.2084], ["C", "2i", 0.21, 0.3465, 0.2436], ["C", "2i", 0.2944, 0.2286, 0.6655], ["C", "2i", 0.3212, 0.8466, 0.5574], ["C", "2i", 0.3705, 0.6559, 0.6249], ["C", "2i", 0.3858, 0.8782, 0.7023], ["C", "2i", 0.3976, 0.2597, 0.587], ["C", "2i", 0.4455, 0.7038, 0.1912], ["O", "2i", 0.29, 0.1386, 0.0167], ["N", "2i", 0.0192, 0.7949, 0.1284], ["N", "2i", 0.1047, 0.1902, 0.2281], ["N", "2i", 0.1315, 0.6601, 0.2502], ["N", "2i", 0.1891, 0.4419, 0.3321], ["N", "2i", 0.3102, 0.7028, 0.5078], ["N", "2i", 0.3941, 0.2515, 0.8047], ["N", "2i", 0.4168, 0.7582, 0.7439], ["N", "2i", 0.4355, 0.6976, 0.3206], ["H", "2i", 0.016, 0.3807, 0.4468], ["H", "2i", 0.089, 0.9304, 0.6825], ["H", "2i", 0.1157, 0.5585, 0.7906], ["H", "2i", 0.1564, 0.1928, 0.631], ["H", "2i", 0.2534, 0.3909, 0.9388], ["H", "2i", 0.2807, 0.9115, 0.4868], ["H", "2i", 0.3015, 0.3943, 0.1912], ["H", "2i", 0.2976, 0.9007, 0.2385], ["H", "2i", 0.3255, 0.1809, 0.9387], ["H", "2i", 0.333, 0.6747, 0.0968], ["H", "2i", 0.3666, 0.2538, 0.4753], ["H", "2i", 0.3776, 0.5462, 0.6185], ["H", "2i", 0.4022, 0.1825, 0.1004], ["H", "2i", 0.408, 0.9771, 0.7787]], "relaxed_in": "r²SCAN+rVV10", "starting_structure": "a measured one from the Crystallography Open Database"}, "values": {"gap_slope_with_pressure_meV_per_GPa": -147, "gap_slope_with_log_volume_eV": 1.9, "least_direct_gap_slope_with_log_volume_eV": 1.37, "hydrostatic_bulk_modulus_GPa": 12.9}, "ground_state": {"method": "r²SCAN+rVV10", "program": "dft", "energy_above_hull_meV_per_atom": 175, "band_gap_eV": 4.59, "magnetic_order": "none"}, "notes_on_the_results": {"notes": ["With 2% less and more volume (steps of 0.02 in ln V), and the shape and atoms relaxed, the pressure changes by +0.27 and −0.24 GPa, which is a bulk modulus of 12.9 GPa. Each 1% of volume changes a by 0.64%, b by 0.37% and c by 0.24%, and the angles too.", "The r²SCAN+rVV10 gap changes by −39 meV when squeezed and by +37 meV when stretched, so dE/d ln V is 1.90 eV and dE/dP is −146.9 meV per GPa.", "The least direct gap changes by −28 meV when squeezed and by +26 meV when stretched, so its dE/d ln V is 1.37 eV and its dE/dP is −106.0 meV per GPa."]}, "run_times": {"this_property": ["r²SCAN+rVV10 relaxation in a fixed cell, 11 runs (73 atoms, 60 k-points): from 37 s (1 step) to 2.7 min (9 steps) on 16 vCPUs (AMD EPYC), summing to 18 min.", "r²SCAN+rVV10 single point with band energies, 3 runs (73 atoms, 18 k-points, bands at 67 k-points): 33 to 50 s each on 16 vCPUs (AMD EPYC), summing to 1.9 min.", "Together these used 5.3 vCPU-hours."]}}